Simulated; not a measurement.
{"series": "addition to dangling bonds, as the site changes (reaction: N₂(g) → N₂*; crystal: 4H-SiC; face: (0001) with bilayer steps; cover of the other sites: H)", "what_changes": "the site", "about": "These values are gathered from the members' own records, and the series may have further members that aren't given here. A pair of members is compared in the methods that have both. The methods disagree on it if two put it in opposite orders, each by more than any stated margin, and it's otherwise too close to tell if one is within that margin. Signs are counted likewise. A percentage is null where the mean size is within the margin. Agreement between methods doesn't show that they're right.", "quantities": [{"quantity": "the barrier from the lowest earlier minimum on the surface to the saddle, in eV", "methods_and_checks": ["Plane-wave PAW DFT on slabs in the DFT code, with no zero-point terms. A learned potential proposed the structures, r²SCAN+rVV10 converged them, and any other method is a single point on those. This sort of step missed our check against measurements. Against the measured activation energy of acetylene's sticking on Si(001), with zero-point terms added and the lowest of our mechanisms, r²SCAN+rVV10 was 0.50 eV too low (311% of its size). On the same structures the error was 0.48 eV (302%) in HSE06-D3(BJ), 0.41 eV (255%) in rev-vdW-DF2, 0.01 eV (6%) in RPBE. An apparent activation energy of sticking is only a rough measure of the saddle's energy from the gas. RPBE has no dispersion term, so can put a state that dispersion binds, as it does a large adsorbed molecule, far too high. The methods' agreement is therefore also counted without it."], "members": [{"member": "at an atom of a step's edge and a top atom bonded to it (bare C and bare Si)", "r²SCAN+rVV10": 1.18, "HSE06-D3(BJ)": 1.28, "rev-vdW-DF2": 1.06, "RPBE": 1.24, "ωB97M-V": 1.55}, {"member": "at an atom of a step's edge and the lower terrace's nearest (bare C and bare Si)", "note": "No path was found."}, {"member": "at two neighbouring atoms of a step's edge (bare C and bare C)", "note": "Its own record lists a doubt.", "r²SCAN+rVV10": 1.07, "HSE06-D3(BJ)": 1.09, "rev-vdW-DF2": 0.91, "RPBE": 1.29}], "agreement": {"margin": 0.03, "all methods but RPBE": {"on_each_member's_sign": {"agree": 2, "disagree": 0}, "on_each_pair's_order": {"agree": 1, "disagree": 0}}, "all methods": {"on_each_member's_sign": {"agree": 2, "disagree": 0}, "on_each_pair's_order": {"agree": 0, "disagree": 1}}, "HSE06-D3(BJ) against r²SCAN+rVV10": {"on_each_member's_sign": {"agree": 2, "disagree": 0}, "on_each_pair's_order": {"agree": 1, "disagree": 0}, "mean_difference": 0.06, "mean_absolute_difference_as_percent_of_the_mean_size": 5.3, "mean_absolute_difference_in_changes_between_members_as_percent_of_their_mean_size": 72.7}, "rev-vdW-DF2 against r²SCAN+rVV10": {"on_each_member's_sign": {"agree": 2, "disagree": 0}, "on_each_pair's_order": {"agree": 1, "disagree": 0}, "mean_difference": -0.14, "mean_absolute_difference_as_percent_of_the_mean_size": 12.4, "mean_absolute_difference_in_changes_between_members_as_percent_of_their_mean_size": 36.4}, "RPBE against r²SCAN+rVV10": {"on_each_member's_sign": {"agree": 2, "disagree": 0}, "on_each_pair's_order": {"agree": 0, "disagree": 1}, "mean_difference": 0.14, "mean_absolute_difference_as_percent_of_the_mean_size": 12.4, "mean_absolute_difference_in_changes_between_members_as_percent_of_their_mean_size": 145.5}}}, {"quantity": "the largest rise on the whole way from the reactants to the products, any desorption included, in eV", "methods_and_checks": ["Plane-wave PAW DFT on slabs in the DFT code, with no zero-point terms. A learned potential proposed the structures, r²SCAN+rVV10 converged them, and any other method is a single point on those. This sort of step missed our check against measurements. Against the measured activation energy of acetylene's sticking on Si(001), with zero-point terms added and the lowest of our mechanisms, r²SCAN+rVV10 was 0.50 eV too low (311% of its size). On the same structures the error was 0.48 eV (302%) in HSE06-D3(BJ), 0.41 eV (255%) in rev-vdW-DF2, 0.01 eV (6%) in RPBE. An apparent activation energy of sticking is only a rough measure of the saddle's energy from the gas. RPBE has no dispersion term, so can put a state that dispersion binds, as it does a large adsorbed molecule, far too high. The methods' agreement is therefore also counted without it."], "members": [{"member": "at an atom of a step's edge and a top atom bonded to it (bare C and bare Si)", "r²SCAN+rVV10": 1.18, "HSE06-D3(BJ)": 1.28, "rev-vdW-DF2": 1.06, "RPBE": 1.36, "ωB97M-V": 1.55}, {"member": "at an atom of a step's edge and the lower terrace's nearest (bare C and bare Si)", "note": "No path was found."}, {"member": "at two neighbouring atoms of a step's edge (bare C and bare C)", "note": "Its own record lists a doubt.", "r²SCAN+rVV10": 1.07, "HSE06-D3(BJ)": 1.09, "rev-vdW-DF2": 0.91, "RPBE": 1.35}], "agreement": {"margin": 0.03, "all methods but RPBE": {"on_each_member's_sign": {"agree": 2, "disagree": 0}, "on_each_pair's_order": {"agree": 1, "disagree": 0}}, "all methods": {"on_each_member's_sign": {"agree": 2, "disagree": 0}, "on_each_pair's_order": {"agree": 0, "disagree": 0, "too_close_to_tell": 1}}, "HSE06-D3(BJ) against r²SCAN+rVV10": {"on_each_member's_sign": {"agree": 2, "disagree": 0}, "on_each_pair's_order": {"agree": 1, "disagree": 0}, "mean_difference": 0.06, "mean_absolute_difference_as_percent_of_the_mean_size": 5.3, "mean_absolute_difference_in_changes_between_members_as_percent_of_their_mean_size": 72.7}, "rev-vdW-DF2 against r²SCAN+rVV10": {"on_each_member's_sign": {"agree": 2, "disagree": 0}, "on_each_pair's_order": {"agree": 1, "disagree": 0}, "mean_difference": -0.14, "mean_absolute_difference_as_percent_of_the_mean_size": 12.4, "mean_absolute_difference_in_changes_between_members_as_percent_of_their_mean_size": 36.4}, "RPBE against r²SCAN+rVV10": {"on_each_member's_sign": {"agree": 2, "disagree": 0}, "on_each_pair's_order": {"agree": 0, "disagree": 0, "too_close_to_tell": 1}, "mean_difference": 0.23, "mean_absolute_difference_as_percent_of_the_mean_size": 20.4, "mean_absolute_difference_in_changes_between_members_as_percent_of_their_mean_size": 90.9}}}, {"quantity": "the saddle's energy from the gas, in eV", "methods_and_checks": ["Plane-wave PAW DFT on slabs in the DFT code, with no zero-point terms. A learned potential proposed the structures, r²SCAN+rVV10 converged them, and any other method is a single point on those. This sort of step missed our check against measurements. Against the measured activation energy of acetylene's sticking on Si(001), with zero-point terms added and the lowest of our mechanisms, r²SCAN+rVV10 was 0.50 eV too low (311% of its size). On the same structures the error was 0.48 eV (302%) in HSE06-D3(BJ), 0.41 eV (255%) in rev-vdW-DF2, 0.01 eV (6%) in RPBE. An apparent activation energy of sticking is only a rough measure of the saddle's energy from the gas. RPBE has no dispersion term, so can put a state that dispersion binds, as it does a large adsorbed molecule, far too high. The methods' agreement is therefore also counted without it."], "members": [{"member": "at an atom of a step's edge and a top atom bonded to it (bare C and bare Si)", "r²SCAN+rVV10": 0.92, "HSE06-D3(BJ)": 1.02, "rev-vdW-DF2": 0.87, "RPBE": 1.36, "ωB97M-V": 1.3}, {"member": "at an atom of a step's edge and the lower terrace's nearest (bare C and bare Si)", "note": "No path was found."}, {"member": "at two neighbouring atoms of a step's edge (bare C and bare C)", "note": "Its own record lists a doubt.", "r²SCAN+rVV10": 0.95, "HSE06-D3(BJ)": 0.93, "rev-vdW-DF2": 0.79, "RPBE": 1.35}], "agreement": {"margin": 0.03, "all methods but RPBE": {"on_each_member's_sign": {"agree": 2, "disagree": 0}, "on_each_pair's_order": {"agree": 0, "disagree": 0, "too_close_to_tell": 1}}, "all methods": {"on_each_member's_sign": {"agree": 2, "disagree": 0}, "on_each_pair's_order": {"agree": 0, "disagree": 0, "too_close_to_tell": 1}}, "HSE06-D3(BJ) against r²SCAN+rVV10": {"on_each_member's_sign": {"agree": 2, "disagree": 0}, "on_each_pair's_order": {"agree": 0, "disagree": 0, "too_close_to_tell": 1}, "mean_difference": 0.04, "mean_absolute_difference_as_percent_of_the_mean_size": 6.4, "mean_absolute_difference_in_changes_between_members_as_percent_of_their_mean_size": null}, "rev-vdW-DF2 against r²SCAN+rVV10": {"on_each_member's_sign": {"agree": 2, "disagree": 0}, "on_each_pair's_order": {"agree": 0, "disagree": 0, "too_close_to_tell": 1}, "mean_difference": -0.105, "mean_absolute_difference_as_percent_of_the_mean_size": 11.2, "mean_absolute_difference_in_changes_between_members_as_percent_of_their_mean_size": null}, "RPBE against r²SCAN+rVV10": {"on_each_member's_sign": {"agree": 2, "disagree": 0}, "on_each_pair's_order": {"agree": 0, "disagree": 0, "too_close_to_tell": 1}, "mean_difference": 0.42, "mean_absolute_difference_as_percent_of_the_mean_size": 44.9, "mean_absolute_difference_in_changes_between_members_as_percent_of_their_mean_size": null}}}, {"quantity": "the adsorption energy, in eV", "methods_and_checks": ["Plane-wave PAW DFT on slabs in the DFT code, with no zero-point terms. A learned potential proposed the structures, r²SCAN+rVV10 converged them, and any other method is a single point on those. This sort of step missed our check against measurements. Against the measured activation energy of acetylene's sticking on Si(001), with zero-point terms added and the lowest of our mechanisms, r²SCAN+rVV10 was 0.50 eV too low (311% of its size). On the same structures the error was 0.48 eV (302%) in HSE06-D3(BJ), 0.41 eV (255%) in rev-vdW-DF2, 0.01 eV (6%) in RPBE. An apparent activation energy of sticking is only a rough measure of the saddle's energy from the gas. RPBE has no dispersion term, so can put a state that dispersion binds, as it does a large adsorbed molecule, far too high. The methods' agreement is therefore also counted without it."], "members": [{"member": "at an atom of a step's edge and a top atom bonded to it (bare C and bare Si)", "r²SCAN+rVV10": -0.25, "HSE06-D3(BJ)": -0.26, "rev-vdW-DF2": -0.19, "RPBE": 0.12, "ωB97M-V": -0.26}, {"member": "at an atom of a step's edge and the lower terrace's nearest (bare C and bare Si)", "note": "The gas was only found bound by one of the step's own new bonds."}, {"member": "at two neighbouring atoms of a step's edge (bare C and bare C)", "note": "Its own record lists a doubt.", "r²SCAN+rVV10": -0.12, "HSE06-D3(BJ)": -0.15, "rev-vdW-DF2": -0.12, "RPBE": 0.06}], "agreement": {"margin": 0.03, "all methods but RPBE": {"on_each_member's_sign": {"agree": 2, "disagree": 0}, "on_each_pair's_order": {"agree": 1, "disagree": 0}}, "all methods": {"on_each_member's_sign": {"agree": 0, "disagree": 2}, "on_each_pair's_order": {"agree": 0, "disagree": 1}}, "HSE06-D3(BJ) against r²SCAN+rVV10": {"on_each_member's_sign": {"agree": 2, "disagree": 0}, "on_each_pair's_order": {"agree": 1, "disagree": 0}, "mean_difference": -0.02, "mean_absolute_difference_as_percent_of_the_mean_size": 10.8, "mean_absolute_difference_in_changes_between_members_as_percent_of_their_mean_size": 15.4}, "rev-vdW-DF2 against r²SCAN+rVV10": {"on_each_member's_sign": {"agree": 2, "disagree": 0}, "on_each_pair's_order": {"agree": 1, "disagree": 0}, "mean_difference": 0.03, "mean_absolute_difference_as_percent_of_the_mean_size": 16.2, "mean_absolute_difference_in_changes_between_members_as_percent_of_their_mean_size": 46.2}, "RPBE against r²SCAN+rVV10": {"on_each_member's_sign": {"agree": 0, "disagree": 2}, "on_each_pair's_order": {"agree": 0, "disagree": 1}, "mean_difference": 0.275, "mean_absolute_difference_as_percent_of_the_mean_size": 148.6, "mean_absolute_difference_in_changes_between_members_as_percent_of_their_mean_size": 146.2}}}, {"quantity": "the reaction energy, in eV", "methods_and_checks": ["Plane-wave PAW DFT on slabs in the DFT code, with no zero-point terms. A learned potential proposed the structures, r²SCAN+rVV10 converged them, and any other method is a single point on those. This sort of step missed our check against measurements. Against the measured activation energy of acetylene's sticking on Si(001), with zero-point terms added and the lowest of our mechanisms, r²SCAN+rVV10 was 0.50 eV too low (311% of its size). On the same structures the error was 0.48 eV (302%) in HSE06-D3(BJ), 0.41 eV (255%) in rev-vdW-DF2, 0.01 eV (6%) in RPBE. An apparent activation energy of sticking is only a rough measure of the saddle's energy from the gas. RPBE has no dispersion term, so can put a state that dispersion binds, as it does a large adsorbed molecule, far too high. The methods' agreement is therefore also counted without it."], "members": [{"member": "at an atom of a step's edge and a top atom bonded to it (bare C and bare Si)", "r²SCAN+rVV10": 0.84, "HSE06-D3(BJ)": 0.83, "rev-vdW-DF2": 0.76, "RPBE": 1.31, "ωB97M-V": 1.09}, {"member": "at an atom of a step's edge and the lower terrace's nearest (bare C and bare Si)", "r²SCAN+rVV10": -0.44, "HSE06-D3(BJ)": -0.55, "rev-vdW-DF2": -0.64, "RPBE": 0.07}, {"member": "at two neighbouring atoms of a step's edge (bare C and bare C)", "note": "Its own record lists a doubt.", "r²SCAN+rVV10": 0.69, "HSE06-D3(BJ)": 0.52, "rev-vdW-DF2": 0.27, "RPBE": 1.0}], "agreement": {"margin": 0.03, "all methods but RPBE": {"on_each_member's_sign": {"agree": 3, "disagree": 0}, "on_each_pair's_order": {"agree": 3, "disagree": 0}}, "all methods": {"on_each_member's_sign": {"agree": 2, "disagree": 1}, "on_each_pair's_order": {"agree": 3, "disagree": 0}}, "HSE06-D3(BJ) against r²SCAN+rVV10": {"on_each_member's_sign": {"agree": 3, "disagree": 0}, "on_each_pair's_order": {"agree": 3, "disagree": 0}, "mean_difference": -0.0967, "mean_absolute_difference_as_percent_of_the_mean_size": 14.7, "mean_absolute_difference_in_changes_between_members_as_percent_of_their_mean_size": 12.5}, "rev-vdW-DF2 against r²SCAN+rVV10": {"on_each_member's_sign": {"agree": 3, "disagree": 0}, "on_each_pair's_order": {"agree": 3, "disagree": 0}, "mean_difference": -0.233, "mean_absolute_difference_as_percent_of_the_mean_size": 35.5, "mean_absolute_difference_in_changes_between_members_as_percent_of_their_mean_size": 26.6}, "RPBE against r²SCAN+rVV10": {"on_each_member's_sign": {"agree": 2, "disagree": 1}, "on_each_pair's_order": {"agree": 3, "disagree": 0}, "mean_difference": 0.43, "mean_absolute_difference_as_percent_of_the_mean_size": 65.5, "mean_absolute_difference_in_changes_between_members_as_percent_of_their_mean_size": 15.6}}}]}